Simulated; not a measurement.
{"formula": "TlMoH2Cl8", "space_group": "P-1", "property": "magnetic ground state among collinear orders", "method": {"name": "r²SCAN+U+rVV10 (U = 2.7 eV on Mo)", "program": "dft", "known_error": "On oxides and halides with a U in our tests, it told rightly whether a magnet has a net moment or is an antiferromagnet in 158 of 184, missed measured ordered moments by 0.3 μB on average, and gave an order to 10 of 11 that really have none. Its competing phases and elements may have used any of our builds. Put on one zero, their energies agreed within 0.13 meV per atom in nine of ten, but about one magnetic run in fifty ended in another state."}, "notes": ["The moments are spins alone, and a site's is that within a sphere whose radius is about 0.4 of its atom's shortest bond. That holds only a third to three quarters of a 4d or 5d ion's spin.", "A label such as Cl1 counts that element's sites, in the structure's order.", "The values with spin–orbit coupling rest on a further run, with no atom moved and the spins started along c. All the others leave it out."], "caution": "Some of these results are doubtful; see the notes after them.", "values": {"magnetic_order": "ferromagnetic", "kind_of_order_is_decided_in_this_method": true, "net_moment_μB_per_formula_unit": 1.0, "magnetisation_T": 0.043, "site_moments_μB": {"Mo": 0.77, "Cl1": -0.04}, "with_spin_orbit": {"sizes_of_spin_moments_μB": {"Mo": 0.77}, "net_spin_moment_μB_per_formula_unit": 1.0}, "without_it_on_the_same_k_points": {"sizes_of_spin_moments_μB": {"Mo": 0.77}, "net_spin_moment_μB_per_formula_unit": 1.0}, "list_of_orders": [{"order": "spins opposed in all of the Mo–Mo pairs at 5.98 Å, none at 6.27 Å and none at 7.62 Å", "energy_meV_per_magnetic_atom": -1.1}, {"order": "spins opposed in all of the Mo–Mo pairs at 5.98 Å, none at 6.27 Å and all at 7.62 Å", "energy_meV_per_magnetic_atom": -0.8}, {"order": "spins opposed in none of the Mo–Mo pairs at 5.98 Å, none at 6.27 Å and all at 7.62 Å", "energy_meV_per_magnetic_atom": 0.0}, {"order": "parallel spins", "energy_meV_per_magnetic_atom": 0}]}, "structure": {"cell": {"a": 6.265, "b": 5.984, "c": 7.616, "alpha": 77, "beta": 84.68, "gamma": 79.66}, "sites": [["Tl", "1a", 0, 0, 0], ["Mo", "1g", 0, 0.5, 0.5], ["H", "2i", 0.4073, 0.3785, 0.1905], ["Cl", "2i", 0.2037, 0.1345, 0.5583], ["Cl", "2i", 0.3033, 0.6512, 0.3368], ["Cl", "2i", 0.1091, 0.5588, 0.7714], ["Cl", "2i", 0.4518, 0.2037, 0.1082]], "relaxed_in": "r²SCAN+U+rVV10 (U = 2.7 eV on Mo)", "starting_structure": "a calculated one from the Alexandria database"}, "ground_state": {"method": "r²SCAN+U+rVV10", "program": "dft", "energy_above_hull_meV_per_atom": 73}, "notes_on_the_results": {"notes": ["By their coarse meshes of k-points, the list's energies can be several meV off.", "The crystal's relaxation moved far from the starting structure.", "The crystal's strongest bonds, judged by their lengths, formed chains before its relaxation, and now form a three-dimensional network.", "This is the lowest state found from 13 collinear starts. The list's distances and energies, per Mo, are from rougher runs with fewer k-points, on the structure relaxed from parallel spins. With the two compared states relaxed and with the full k-points, the best other state lies 2.4 meV per Mo higher. The list leaves out further states, from +0.3 up.", "The electrons with a U may settle in several states, and this is the lowest that a search found in this cell.", "The gap in r²SCAN+U+rVV10 may be too narrow, but a U on Mo or W can also open a gap in a crystal that is really a metal."]}}